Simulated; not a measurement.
{"formula": "Co2Pt9Cu", "space_group": "P4/mmm", "property": "magnetic moments under pressure", "method": {"name": "r²SCAN, from cells of slightly less and more volume with the shape and atoms relaxed, at 0 K", "program": "dft", "known_error": "In our tests of r²SCAN on three strongly magnetic metals, the net moment's fall with pressure was within 12% of the measured one in two of them, but three times too small in YFe₂, and in 29 crystals whose d ln m/d ln V was 1 or more, another meta-GGA found no magnetic order in half, and typically differed by a factor of two in the rest."}, "notes": ["The values leave out spin–orbit coupling.", "The remaining notes are on the crystal's structure and ground state.", "r²SCAN puts the magnetic metals Cr, Fe and Co too low in energy beside many of their compounds, so one that has been made can seem unstable, most of all where that element is among its competing phases.", "r²SCAN can give a metal moments that are too large, or that the real one lacks, and can choose the wrong order."], "values": {"log_moment_slope_with_log_volume": 0.4, "hydrostatic_bulk_modulus_GPa": 243}, "structure": {"cell": {"a": 3.866, "c": 11.617}, "sites": [["Co", "2g", 0, 0, 0.3317], ["Pt", "1c", 0.5, 0.5, 0], ["Pt", "2e", 0, 0.5, 0.5], ["Pt", "2h", 0.5, 0.5, 0.3336], ["Pt", "4i", 0, 0.5, 0.167], ["Cu", "1a", 0, 0, 0]], "relaxed_in": "r²SCAN", "starting_structure": "a calculated one from the Alexandria database"}, "ground_state": {"method": "r²SCAN", "program": "dft", "energy_above_hull_meV_per_atom": 1, "magnetic_order": "antiferromagnetic"}, "notes_on_the_results": {"notes": ["With 2% less and more volume (steps of 0.02 in ln V), and the shape and atoms relaxed, in the same magnetic order, the pressure changes by +5.12 and −4.60 GPa, which is a bulk modulus of 243 GPa. Each 1% of volume changes a by 0.33% and c by 0.34%.", "The integral of the spin density's size, which is 0.45 μB per atom, changes by −0.82% when squeezed and by +0.78% when stretched, so d ln m/d ln V is 0.40."]}, "run_times": {"this_property": ["r²SCAN relaxation in a fixed cell, 6 runs (24 atoms, 270 k-points, spin-polarised): from 79 s to 5.1 min (both of those: 3 steps) on 16 vCPUs (Intel Xeon), summing to 14 min."]}}